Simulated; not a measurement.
{"formula": "BaPd2As2", "space_group": "P4/mmm", "property": "vacancy", "of": {"defect": "As vacancy", "charge": 0}, "method": {"name": "r²SCAN supercell, relaxed in a fixed cell", "program": "dft", "known_error": "In 25 pure metals the vacancy's energy was 0.3 eV from the measured one on average and up to 1.1 eV off; no alloy or metallic compound was checked, and of magnetic compounds only two oxides, whose O vacancies were 0.3 and 0.9 eV too high."}, "notes": ["It is in a supercell of 50 atoms that repeats every 11.4 Å.", "In the compound the chemical potential of As is at most its element's, and wherever it is lower, the vacancy costs less by as much."], "values": {"formation_energy_with_its_atom_put_in_its_element_eV": 1.66, "the_same_with_no_atom_moved_eV": 1.88, "element_as": "black As (space group Cmce, not its usual form)", "change_of_net_moment_muB": 0.0}, "structure": {"cell": {"a": 4.376, "c": 5.822}, "sites": [["Ba", "1a", 0, 0, 0], ["Pd", "2e", 0, 0.5, 0.5], ["As", "2h", 0.5, 0.5, 0.2729]], "relaxed_in": "r²SCAN", "starting_structure": "a calculated one from the Materials Project"}, "ground_state": {"method": "r²SCAN", "program": "dft", "energy_above_hull_meV_per_atom": 0, "magnetic_order": "none"}, "notes_on_the_results": {"notes": ["Relaxing moves the nearest atoms: 4 Pd by 0.08 Å inwards; 1 As by 0.15 Å inwards.", "A learned potential (PET-OMat) gave DFT its first guess, and found no other low minimum by pushing the atoms around this vacancy."]}, "run_times": {"this_property": ["The learned potential PET-OMat, relaxations of a supercell with a vacancy (49 atoms, 1 defect position): 25 s on 16 vCPUs (Intel Xeon).", "r²SCAN relaxation in a fixed cell, 2 runs (3×3×3 k-mesh): 42 s (49 atoms, 5 steps) and 47 s (50 atoms, 4 steps) on 16 vCPUs (AMD EPYC).", "r²SCAN single point, 4 runs (49 atoms): from 37 s (3×3×3 k-mesh) to 97 s (5×5×5 k-mesh) on 16 vCPUs (AMD EPYC), summing to 4.6 min.", "r²SCAN single point, 2 runs (5 atoms): 12 s (270 k-points) and 28 s (1,250 k-points) on 4 vCPUs (AMD EPYC).", "Together these used 1.8 vCPU-hours.", "Its runs, timed or not, include those on the perfect crystal, but not any shared ones behind its element's energy."]}}